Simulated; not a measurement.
{"formula": "Ti12AlSn3", "space_group": "Pmmm", "property": "Mössbauer parameters", "of": {"nucleus": "119Sn"}, "method": {"name": "r²SCAN", "program": "dft", "known_error": "In our tests its isomer shifts missed 27 measured ones by 0.12 mm/s on average, and its splittings were typically a quarter off, and too large for tin(II)."}, "notes": ["The parameters are for atoms at rest. Velocities are for the γ ray of 23.87 keV. The splitting has the sign of eQVzz, for the excited level's tabulated quadrupole moment Q of −132 mb (Stone, IAEA, INDC(NDS)-0833, 2021). A site's number counts its element's sites in the structure's order.", "The hyperfine field rests on the calculated magnetic order, leaves out its orbital and dipolar parts, and isn't given as a value. At Sb in Pd₂MnSb it was 15% too large (Phys. Rev. C 13, OSTI 7362589).", "The isomer shift is against CaSnO₃ or SnO₂, from the density at the nucleus by a straight line that is fitted to the measured shifts of 27 sites. How well it ranks similar crystals hasn't been tested.", "Spin–orbit coupling is left out, which can move the gradients at and beside Sn. In our tests it moved some heavy elements' by next to nothing, and Bi's in Bi₂Se₃ by over half.", "The gradients are those of the magnetic state, whose order, uneven filling of the orbitals or slight distortion can give a site a gradient or an asymmetry that the structure's symmetry forbids.", "The remaining notes are on the crystal's structure and ground state.", "r²SCAN can give a metal moments that are too large, or that the real one lacks, and can choose the wrong order."], "caution": "The crystal's structure or ground state is in some doubt; see the notes after the results.", "values": {"sites": {"Sn1": {"isomer_shift_mm_per_s": 1.48, "quadrupole_splitting_mm_per_s": -0.09, "Vzz_1e21_V_per_m2": 1.03, "asymmetry": 0.23, "Vzz_axis": "along c", "contact_hyperfine_field_T": null}, "Sn2": {"isomer_shift_mm_per_s": 1.5, "quadrupole_splitting_mm_per_s": 0.1, "Vzz_1e21_V_per_m2": -1.22, "asymmetry": 0.29, "Vzz_axis": "along c", "contact_hyperfine_field_T": null}}, "mean_isomer_shift_mm_per_s": 1.49}, "structure": {"cell": {"a": 5.267, "b": 5.253, "c": 10.379}, "sites": [["Ti", "2i", 0.2548, 0, 0], ["Ti", "2j", 0.2499, 0, 0.5], ["Ti", "2r", 0, 0.5, 0.1189], ["Ti", "2r", 0, 0.5, 0.3733], ["Ti", "4v", 0.5, 0.2509, 0.2436], ["Al", "1f", 0.5, 0.5, 0], ["Sn", "1h", 0.5, 0.5, 0.5], ["Sn", "2q", 0, 0, 0.2496]], "relaxed_in": "r²SCAN", "starting_structure": "a calculated one from the Alexandria database"}, "ground_state": {"method": "r²SCAN", "program": "dft", "energy_above_hull_meV_per_atom": 24, "magnetic_order": "ferromagnetic", "kind_of_order_is_decided_in_this_method": false}, "notes_on_the_results": {"notes": ["At Sn1 the calculation gives a contact hyperfine field of −36.2 T, counted as positive along the crystal's net spin moment.", "At Sn2 the calculation gives a contact hyperfine field of −34.1 T, counted as positive along the crystal's net spin moment.", "By Löwdin's projections, Sn1's valence shell holds 1.37 s and 3.51 p electrons, of which the p orbital along the axis of Vzz holds 1.17 electrons, and the two across it 1.17 each on average; Sn2's valence shell holds 1.36 s and 3.49 p electrons, of which the p orbital along the axis of Vzz holds 1.17 electrons, and the two across it 1.16 each on average. These counts move charge from anions to cations, so they compare only between sites with like neighbours, and to about 0.03 electron. In our tests an imbalance of under 0.2 electron followed the gradient poorly. In a few test crystals an s electron was worth about +3.6 mm/s of shift, and a p electron −0.4.", "The remaining notes are on the crystal's structure and ground state.", "The magnetic order is undecided, since the lowest states are too close to rank with confidence."]}, "run_times": {"this_property": ["r²SCAN single point with electric field gradients, with its SCF unconverged, 2 runs (16 atoms, 648 k-points, spin-polarised): 6.0 to 13 min each on 16 vCPUs.", "r²SCAN single point with electric field gradients (16 atoms, 648 k-points, spin-polarised): 6.7 min on 32 vCPUs (AMD EPYC).", "r²SCAN single point with electric field gradients (16 atoms, 294 k-points, spin-polarised): 6.8 min on 16 vCPUs (AMD EPYC).", "r²SCAN single point (16 atoms, 300 k-points, spin-polarised): 9.0 min on 16 vCPUs (AMD EPYC).", "Together these used 13 vCPU-hours."]}}